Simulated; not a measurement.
{"reaction": "GeMe2(OMe)2 → GeMe(OMe)2 + Me", "what": "Loss of Me from dimethoxydimethylgermane as a radical, in the gas", "ligands": {"Me": "methyl", "OMe": "methoxo"}, "about": "Each species is calculated as one uncharged molecule in vacuum, in its lowest form found, whatever its form in a real solid, liquid or vapour. Molecules are chosen to fill series, and some have never been made.", "series": ["Loss of Me from MMe2(OMe)2 as a radical, in the gas", "Loss of Me from GeMe2Z2 as a radical, in the gas", "Loss of Me from GeMeₙ(OMe)₄₋ₙ as a radical, in the gas"], "method": {"program": "The DFT code, in Gaussian basis sets, with all electrons and scalar relativity (X2C).", "structures": "Shapes, conformers and spins were searched with the learned potential OrbMol-v2. The lowest few of each spin were then relaxed in PBE0-D3(BJ), which also gave the harmonic vibrations. That used x2c-TZVPPall on C and H, and the energies' basis on other atoms.", "energies": "Single points on those structures, each with a search for lower electronic states, in x2c-TZVPPall (quadruple zeta from K on) with added diffuse functions, and with no counterpoise correction. Open shells are unrestricted, and so is a singlet where that lowers it. Each species has the spin that is lowest in ωB97M-V, which is the main method. ωB97M(2) is a double hybrid.", "CCSD(T)": "On restricted Hartree–Fock orbitals, in x2c-TZVPPall, plus MP2's change on going to x2c-QZVPPall with added diffuse functions. Hf to Hg instead have cc-pwCVTZ-PP and cc-pwCVQZ-PP, with core potentials. The valence is correlated, with any shells just under it, and the rest is frozen. It isn't extrapolated to a complete basis.", "thermal_terms": "An ideal gas at 1 bar, of rigid rotors with PBE0-D3(BJ)'s unscaled harmonic vibrations. The entropy of modes under about 100 cm⁻¹ is damped by Grimme's formula. Only one conformer counts, so entropies and free energies of floppy molecules are rough. All the methods share these terms, and the spin–orbit shift.", "charges_and_bond_orders": "Intrinsic charges and spin populations come from the DFT code's own form of intrinsic atomic orbitals, and bond orders are Wiberg–Mayer indices in similar orbitals.", "spin_orbit_coupling": "Only degenerate radicals' first-order lowering is counted, from their PBE0 orbitals, or for a free atom from the DFT code's built-in PBE atom."}, "check_against_measurements": "On 36 measured main-group bond enthalpies (nearly all to H, halogens or alkyls, and none of them to Ga or In), ωB97M-V is off by a mean of 10 kJ/mol (3.1%), and passes the marks that were set beforehand. Its changes between like molecules are 18% off, and 40 of the 40 clear ones have the right sign. The other methods' mean errors are PBE0-D3(BJ) 4.7% on 39, r²SCAN-D4 5.4% on 39, ωB97M(2) 3.3%, CCSD(T) 3.3% on 38. Cases that the two ωB97M functionals were probably fitted to don't count for those.", "check_of_the_search": "Of 139 random reactions that were searched again, with 2.5 times the effort and other random starts, 0 of 263 species and 2 of 32 saddles came out over 4 kJ/mol lower. The largest fall in a barrier was 41 kJ/mol (13%). The reaction enthalpies moved by a mean of 0.1 kJ/mol (0.04%). That leaves out 1 whose repeat hadn't ended.", "products_less_reactants": {"enthalpy_at_298_K_kJ_per_mol": {"ωB97M-V": 338.5, "PBE0-D3(BJ)": 328.1, "r²SCAN-D4": 308.6, "ωB97M(2)": 345.3, "CCSD(T)": 344.8}, "agreement": "The 5 values agree on its sign. They span 37 kJ/mol, or 11% of ωB97M-V's.", "its_parts_kJ_per_mol": {"ωB97M-V electronic energy": 353.9, "spin–orbit shift": 0.0, "PBE0-D3(BJ) zero-point energy": -20.5, "heating to 298 K": 5.1}, "PBE0-D3(BJ)_entropy_at_298_K_J_per_mol_K": 170, "ωB97M-V_Gibbs_energy_at_1_bar_kJ_per_mol": {"298 K": 288, "500 K": 253, "700 K": 218}, "D3(BJ)_dispersion's_part_of_PBE0's_value_kJ_per_mol": 8.8}, "the_broken_bond_in_PBE0-D3(BJ)": {"ligand": "Me", "distances_Å": {"Ge–C": 1.929}, "bond_order": 0.89, "relaxed_force_constant_N_per_m": 274, "ligand's_intrinsic_charge_e": -0.23, "ligand's_Bader_charge_e": -0.35, "electronic_energy_to_part_the_unrelaxed_fragments_kJ_per_mol": 382, "their_relaxation_afterwards_kJ_per_mol": {"the rest": -8, "the ligand": -31}}, "ceilings_on_the_rate": {"method": "A rough ceiling, as no path was searched: the equilibrium constant, times the rate at which the two products would rejoin if every collision of hard spheres 5 Å across did so, and at most kT/h. A barrier to rejoining, a change of spin or the need to line up makes the real rate lower, perhaps by powers of ten. It's the forward rate alone, in the high-pressure limit, so a small molecule at a reactor's pressure can be far slower, and a surface far faster. The rates aren't checked against measurements, and an error of 10 kJ/mol changes one 8-fold at 300 °C. The methods share their entropies, whose error can be tenfold too, and isn't in the spread.", "200 °C": {"log10_of_the_rate_per_s": {"ωB97M-V": -18.4, "PBE0-D3(BJ)": -17.2, "r²SCAN-D4": -15.1, "ωB97M(2)": -19.1, "CCSD(T)": -19.1}, "spread_across_methods_in_powers_of_ten": 4.1, "in_ωB97M-V": {"set_by": "the products' parting", "ΔH_kJ_per_mol": 339, "log10_of_the_prefactor_of_exp(−ΔH/RT)_per_s": 19.0}}, "300 °C": {"log10_of_the_rate_per_s": {"ωB97M-V": -11.9, "PBE0-D3(BJ)": -10.9, "r²SCAN-D4": -9.1, "ωB97M(2)": -12.5, "CCSD(T)": -12.4}, "spread_across_methods_in_powers_of_ten": 3.4, "in_ωB97M-V": {"set_by": "the products' parting", "ΔH_kJ_per_mol": 338, "log10_of_the_prefactor_of_exp(−ΔH/RT)_per_s": 19.0}}, "400 °C": {"log10_of_the_rate_per_s": {"ωB97M-V": -7.3, "PBE0-D3(BJ)": -6.5, "r²SCAN-D4": -5.0, "ωB97M(2)": -7.8, "CCSD(T)": -7.8}, "spread_across_methods_in_powers_of_ten": 2.9, "in_ωB97M-V": {"set_by": "the products' parting", "ΔH_kJ_per_mol": 338, "log10_of_the_prefactor_of_exp(−ΔH/RT)_per_s": 18.9}}}, "species": [{"species": "GeMe2(OMe)2", "name": "dimethoxydimethylgermane", "formula": "C4H12GeO2", "spin": "singlet", "starts_relaxed": {"by the learned potential": 32, "by DFT, until clearly higher": 1}, "in_PBE0-D3(BJ)": {"bonds_to_the_centre": [{"ligand": "Me", "count": 2, "distances_Å": {"Ge–C": 1.929}, "bond_order": 0.89, "relaxed_force_constant_N_per_m": 274, "ligand's_intrinsic_charge_e": -0.23}, {"ligand": "OMe", "count": 2, "distances_Å": {"Ge–O": 1.78}, "bond_order": 0.76, "relaxed_force_constant_N_per_m": 364, "ligand's_intrinsic_charge_e": -0.45}], "angles_degrees": {"C–Ge–C": [118], "C–Ge–O": [104, 112], "O–Ge–O": [107]}, "centre's_charge_e": {"intrinsic": 1.38, "Bader": 2.03}, "dipole_moment_D": 0.88, "highest_filled_level_eV": -7.59, "orbital_gap_eV": 7.32, "zero_point_energy_kJ_per_mol": 413.0, "entropy_at_298_K_J_per_mol_K": 448, "strongest_harmonic_infrared_bands_[cm⁻¹,km/mol]": [[625, 87], [636, 85], [1115, 194], [1125, 174], [2998, 142]], "atoms_Å": "Ge 0.000 0.000 0.000; C 1.388 1.235 -0.519; H 1.984 0.803 -1.323; H 2.037 1.453 0.328; H 0.941 2.161 -0.877; C 0.532 -1.745 0.626; H 1.174 -1.641 1.500; H -0.349 -2.320 0.909; H 1.074 -2.279 -0.154; C -2.209 -0.892 -1.369; O -1.045 -0.106 -1.437; H -2.849 -0.610 -0.524; H -2.776 -0.744 -2.290; H -1.981 -1.961 -1.281; C -1.607 1.906 1.154; O -1.000 0.648 1.322; H -2.206 1.957 0.238; H -0.870 2.718 1.125; H -2.268 2.083 2.005"}}, {"species": "GeMe(OMe)2", "name": "dimethoxo(methyl)germanium", "formula": "C3H9GeO2", "spin": "doublet", "⟨S²⟩_in_ωB97M-V": 0.753, "starts_relaxed": {"by the learned potential": 32, "by DFT, until clearly higher": 3}, "in_PBE0-D3(BJ)": {"bonds_to_the_centre": [{"ligand": "Me", "count": 1, "distances_Å": {"Ge–C": 1.951}, "bond_order": 0.94, "relaxed_force_constant_N_per_m": 231, "ligand's_intrinsic_charge_e": -0.19}, {"ligand": "OMe", "count": 2, "distances_Å": {"Ge–O": 1.789}, "bond_order": 0.83, "relaxed_force_constant_N_per_m": 333, "ligand's_intrinsic_charge_e": -0.42}], "angles_degrees": {"C–Ge–O": [104, 105], "O–Ge–O": [109]}, "centre's_charge_e": {"intrinsic": 1.03, "Bader": 1.55}, "centre's_intrinsic_spin_population": 0.65, "dipole_moment_D": 0.87, "highest_filled_level_eV": -5.89, "orbital_gap_eV": 3.17, "zero_point_energy_kJ_per_mol": 314.4, "entropy_at_298_K_J_per_mol_K": 424, "strongest_harmonic_infrared_bands_[cm⁻¹,km/mol]": [[599, 148], [1108, 115], [1129, 267], [3007, 159], [3066, 84]], "atoms_Å": "Ge 0.000 0.000 0.000; C -0.414 1.239 1.450; H 0.041 0.880 2.371; H -1.492 1.324 1.572; H 0.008 2.206 1.174; C -0.578 0.235 -2.747; O -0.416 0.874 -1.504; H 0.363 -0.177 -3.129; H -1.314 -0.576 -2.701; H -0.938 0.978 -3.462; C 2.532 -0.568 -1.036; O 1.775 -0.178 0.083; H 2.232 -1.552 -1.414; H 3.578 -0.629 -0.731; H 2.452 0.158 -1.852"}}, {"species": "Me", "name": "methyl radical", "formula": "CH3", "smiles": "[CH3]", "spin": "doublet", "⟨S²⟩_in_ωB97M-V": 0.753}], "run_times": ["search over shapes, conformers and spins, with the learned potential OrbMol-v2, 3 runs (4 to 19 atoms): 14 to 181 s each on 4 vCPUs (AMD EPYC).", "PBE0-D3(BJ) relaxations and vibrations, in the DFT code, 2 runs (15 to 19 atoms): 132 to 217 s each on 8 vCPUs (AMD EPYC).", "single points in four functionals, with PBE0's charges and bond orders, in the DFT code, 2 runs (15 to 19 atoms): 62 to 97 s each on 8 vCPUs (AMD EPYC).", "PBE0-D3(BJ) relaxations and vibrations, in the DFT code (4 atoms): 14 s on 4 vCPUs (Intel Xeon).", "single points in four functionals, with PBE0's charges and bond orders, in the DFT code (4 atoms): 15 s on 4 vCPUs (AMD EPYC).", "CCSD(T) in a triple-zeta basis, and MP2 in a quadruple-zeta one, in the DFT code, 2 runs (15 to 19 atoms): 430 to 853 s each on 16 vCPUs (AMD EPYC).", "CCSD(T) in a triple-zeta basis, and MP2 in a quadruple-zeta one, in the DFT code (4 atoms): 4 s on 4 vCPUs (AMD EPYC).", "PBE0-D3(BJ) single points of the two unrelaxed fragments, in the DFT code (15 atoms): 9 s on 4 vCPUs (AMD EPYC)."]}